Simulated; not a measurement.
{"formula": "Mn5Sb", "space_group": "Cmmm", "property": "Bader charges", "method": {"name": "r²SCAN, with Bader's analysis of the density", "program": "our DFT code", "known_error": "In our tests on over 100 crystals, our DFT code's and VASP's mean charges of an element differed by 0.01 e in the median, and by about 0.3 e at most, in perchlorates, where our DFT code's match a calculation with all the electrons."}, "notes": ["Sites are numbered by element in the order of the structure's list, and are given only where an element's atoms differ by 0.05 e or more.", "A range is over the atoms of one site, which the magnetic order or its distortion makes unlike.", "A Bader charge is not an oxidation state: in a salt it's usually smaller, and in an alloy it also counts how the atoms share the space.", "Our own script averages the atoms' charges, and gives any maximum of the density on a bond between two like atoms of a non-metal or metalloid to those atoms.", "Electrons between the atoms, as in an electride, count as an atom's unless the density has a maximum there.", "The values leave out spin–orbit coupling.", "The remaining notes are on the crystal's structure and ground state.", "A non-collinear magnetic order, of which none was calculated, may be lower.", "r²SCAN can give a metal moments that are too large, or that the real one lacks, and can choose the wrong order.", "r²SCAN's large moments on Mn made several metals' volumes over 5% too large in our tests."], "caution": "The crystal's structure or ground state is in some doubt; see the notes after the results.", "structure": {"cell": {"a": 4.039, "b": 11.588, "c": 4.033}, "sites": [["Mn", "2a", 0, 0, 0], ["Mn", "4i", 0, 0.3272, 0], ["Mn", "4j", 0, 0.1745, 0.5], ["Sb", "2c", 0.5, 0, 0.5]], "relaxed_in": "r²SCAN", "starting_structure": "a calculated one from the Alexandria database"}, "values": {"mean_charges_e": {"Mn": 0.19, "Sb": -0.93}, "charges_of_unlike_sites_e": {"Mn1": 0.23, "Mn2": {"from": 0.15, "to": 0.23}, "Mn3": 0.16}, "mean_basin_volumes_Å3": {"Mn": 14.1, "Sb": 24.0}}, "ground_state": {"method": "r²SCAN", "program": "our DFT code", "energy_above_hull_meV_per_atom": 34, "magnetic_order": "ferrimagnetic", "kind_of_order_is_decided_in_this_method": false}, "notes_on_the_results": {"notes": ["The remaining notes are on the crystal's structure and ground state.", "The magnetic order is undecided, since most of the net moment is that of Mn spins, alone or in chains or layers, on which the other spins' couplings largely cancel, and no order was obtained that differs only in that these alternate.", "In its magnetic order, a distortion shifts atoms by up to 0.05 Å, which is averaged out in the structure that is given."]}, "run_times": {"this_property": ["Our DFT code, r²SCAN single point with Bader charges (6 atoms, 864 k-points, spin-polarised): 3.7 min on 4 vCPUs (Intel Xeon)."]}}